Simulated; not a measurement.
{"formula": "YHfAl4", "space_group": "F-43m", "property": "orbital make-up of the electronic states", "method": {"name": "r²SCAN, with Löwdin's projections of the states", "program": "our DFT code", "known_error": "In our tests on 61 crystals, our DFT code and VASP agreed within 0.05 eV on a centre and 1 point on a share nine times in ten, but another choice of orbitals often changes a share by 10 to 60% of itself, and typically moves a centre by 0.1 eV, or by 0.3 for an early metal's d and 0.7 for a metal's p."}, "notes": ["Our DFT code projects the states on free atoms' orbitals, made orthogonal by Löwdin's method, and our own script averages over energy, so counts and shares are approximate.", "A shell's centre is the mean energy of the middle 80% of its filled states, over all its element's atoms, and its marks are the means around their 10% and 90% points. Its count includes its share of the bonds, so a formally empty shell has one too.", "Energies are from the Fermi level, and states are counted down to −17 eV. A shell may have gaps between its marks, so its centre is a mean and needn't be a level. Weight in a distant band can pull a mark far out, and the centre too.", "Densities of states are of both spins, and are converged to about 5%, except beside narrow peaks and in dips. Those at the Fermi level are averaged over about 0.1 eV, so beside a steep edge they take in its tail.", "The rest of the states lies in shells that aren't named, such as most elements' outer s, or in no orbital, as between the atoms. Most metals' empty p shells aren't projected on, so their neighbours' counts and shares take in part of that weight.", "The d shell of Y is wide enough to take in part of the neighbours' states, so its weight in the filled states and at the Fermi level can be too high.", "These states are calculated without spin–orbit coupling, which would split Hf 5d."], "structure": {"cell": {"a": 7.64}, "sites": [["Y", "4a", 0, 0, 0], ["Hf", "4c", 0.25, 0.25, 0.25], ["Al", "16e", 0.6246, 0.6246, 0.6246]], "relaxed_in": "r²SCAN", "starting_structure": "a calculated one from the Alexandria database"}, "values": {"filled_shells": {"Y 4d": {"electrons_per_atom": 2.3, "centre_eV": -2.12, "lower_mark_eV": -5.7, "upper_mark_eV": -0.4}, "Hf 5d": {"electrons_per_atom": 3.1, "centre_eV": -1.73, "lower_mark_eV": -4.9, "upper_mark_eV": -0.3}, "Al 3p": {"electrons_per_atom": 2.3, "centre_eV": -3.54, "lower_mark_eV": -7.7, "upper_mark_eV": -0.9}}, "states_at_the_fermi_level_per_eV_per_atom": 0.27, "mean_states_per_eV_per_atom_in_ranges_from_the_fermi_level": {"−1.5 to 0 eV": 0.55, "−0.3 to 0 eV": 0.33, "0 to 0.3 eV": 0.27, "0 to 1.5 eV": 0.48}, "shares_at_the_fermi_level_percent": {"Hf 5d": 45, "Y 4d": 26, "Al 3p": 15, "the rest": 14}, "states_at_the_fermi_level_per_eV_per_atom_of_its_element": {"Y 4d": 0.42, "Hf 5d": 0.72, "Al 3p": 0.058}}, "ground_state": {"method": "r²SCAN", "program": "our DFT code", "energy_above_hull_meV_per_atom": 43, "magnetic_order": "none"}, "notes_on_the_results": {"notes": ["Within 1.5 eV of the Fermi level the density of states, per eV and atom and averaged over about 0.1 eV, is highest (0.82) at −0.55 eV. It stays above half of that from −1.43 to −0.28 eV. Within 1.5 eV of the Fermi level it is lowest (0.19) at +0.55 eV."]}, "run_times": {"this_property": ["Our DFT code, r²SCAN single point with density of states (6 atoms, 8×8×8 k-mesh, 15×15×15 k-mesh for the density of states): 17 s on 4 vCPUs (AMD EPYC)."]}}